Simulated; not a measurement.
{"formula": "BaSn2O3", "space_group": "Cmcm", "property": "large polarons", "method": {"name": "r²SCAN, by Fröhlich's model and Feynman's solution of it, from the band masses, the Born charges and the vibrations at Γ", "program": "dft", "known_error": "In our tests on six simple semiconductors and halides, the electrons' coupling lay within 20% of the value that follows from measurements in five (listed by Devreese, arXiv:cond-mat/0004497) and was half of it in CuCl (whose measured phonon we took from memory), and holes, edges of d or f bands and compounds of Pb, Bi or Po weren't tested."}, "notes": ["Spin–orbit coupling is left out. Where an edge is made of the levels of Sn, other than s levels, it can change that carrier's mass severalfold, and the other values change with the mass.", "Masses are in electron masses, at the polar phonons' energy from each band edge, and α is the Fröhlich coupling. The model leaves out short-range forces, which can trap a carrier whatever its α.", "Here k is in the reciprocal vectors of the cell that is given."], "caution": "Some of these results are doubtful; see the notes after them.", "structure": {"cell": {"a": 6.272, "b": 9.735, "c": 8.184}, "sites": [["Ba", "4c", 0, -0.0011, 0.25], ["Sn", "8f", 0, 0.3369, 0.5047], ["O", "4c", 0, 0.7068, 0.25], ["O", "8e", 0.2829, 0, 0]], "relaxed_in": "r²SCAN", "starting_structure": "a calculated one from the Open Quantum Materials Database"}, "values": {"electron_frohlich_coupling": 1.22, "electron_polaron_binding_meV": 47, "electron_polaron_mass_m_e": 0.32, "hole_frohlich_coupling": 1.35, "hole_polaron_binding_meV": 51, "hole_polaron_mass_m_e": 0.45, "mean_longitudinal_polar_phonon_meV": 37}, "ground_state": {"method": "r²SCAN", "program": "dft", "energy_above_hull_meV_per_atom": 88, "magnetic_order": "none"}, "notes_on_the_results": {"notes": ["ε∞ is 5.46 and ε₀ is 13.3, and 1/ε∞ − 1/ε₀, as a mean over directions, is 0.108. The longitudinal polar modes that screen most lie between 14 and 81 meV. One mean stands for them only roughly.", "Electrons, at the zone-boundary point k = (0, 1, 0): the conductivity mass is 0.25, and α uses ⟨√m⟩² = 0.30. Summed over the polar modes, α is 1.22, and with a mean phonon of 38 meV the length √(ħ/2mω) is 18.2 Å. The polaron is bound by 46.9 meV, and its mass is 0.32. With the band's anisotropy, the coupling is taken to add to the polaron's mass as α = 1.52 would in a round band. By direction and band, the masses run from about 0.12 to 1.0 or more, so one mass stands for them only roughly.", "Holes, at a point near k = (0, 0.67, 0): the conductivity mass is 0.35, and α uses ⟨√m⟩² = 0.36. Summed over the polar modes, α is 1.35, and with a mean phonon of 37 meV the length √(ħ/2mω) is 16.8 Å. The polaron is bound by 51.4 meV, and its mass is 0.45.", "With so narrow a calculated gap, ε∞ and a light band's mass can be far off, and the polarons' values with them.", "The remaining notes are on the crystal's structure and ground state.", "Another structure of this formula, one from OQMD in space group C2/c, lies 5 meV per atom below the crystal.", "At its size, the gap in r²SCAN is typically 20 to 40% too narrow, by our tests, and can be under half the real one."]}, "run_times": {"this_property": ["r²SCAN DFPT Γ-point phonons, permittivity and Born charges with their ground state (12 atoms, 96 k-points, 700-point k-mesh for the density and further k-points of its own for the field's response): 2.9 min on 16 vCPUs (AMD EPYC).", "r²SCAN single point with band energies, 2 runs (12 atoms, 48 k-points): 8 s (bands at 1 k-point) and 18 s (bands at 56 k-points) on 4 vCPUs (AMD EPYC).", "r²SCAN single point with band energies (12 atoms, 48 k-points, bands at 99 k-points): 10 s on 16 vCPUs (AMD EPYC).", "Together these used 51 vCPU-minutes."]}}